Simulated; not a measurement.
{"material": "amorphous Hf₀.₉Dy₀.₁O₁.₉₅ on 4H-SiC", "family": "amorphous insulators on GaN and silicon carbide", "design": {"channel": "4H-SiC", "host": "Hf", "guest": "Dy", "share": 0.1, "nitrogen": 0}, "what": "one cell of amorphous Hf₀.₉Dy₀.₁O₁.₉₅", "formula": "Dy4Hf31O68", "method": "Quenched from the melt with the learned potential PET-MAD, which also gave the vibrations, and relaxed with its cell in r²SCAN (our DFT code). The gap with vibrations is from one snapshot, so its difference from the gap at rest is noisy. A gap is at Γ. It passes over one filled level for every 20 anions, and up to as many empty ones that are spread over fewer than ten atoms. The optical permittivity is from r²SCAN in VASP.", "check_against_measurements": {"summary": "Barriers for holes were compared with 18 photoemission values from three groups, mostly of simple oxides on GaN. A change of insulator within one group's values was 0.63 eV off, against 1.03 eV for predicting no change, but among the metal oxides alone it was hardly better than predicting no change. Barriers for electrons failed the same check (1.6 eV off, no better than no change), and oxynitrides, the interface's own dipole and the other properties are unchecked.", "properties": {"barrier for holes": {"bar": "missed, with an error in a change of 0.63 eV, where 0.5 was allowed and predicting no change gives 1.03", "least_change_taken_as_resolved": "0.65 eV"}}, "failed": {"barrier for electrons": "an error in a change of 1.63 eV, against a bar of 0.50 and 1.60 for predicting no change"}}, "known_limit": "Against 12 measured cases on GaN and SiC, ten of this method's conduction edges were within about 0.8 eV, as often high as low. MgO's was about 3 eV too low, and that of an oxide of Al and Ti 1.5 eV too high. So a change in the barrier for electrons between insulators was no better than predicting none. Where our DFT code holds a lanthanide's 4f shell in the core, it uses pslibrary's PAW files with an added f projector. That projector was set by agreement with VASP, so a repeat in VASP isn't wholly independent.", "caveats": ["The learned potential treated Dy as Y. DFT has Dy with its 4f shell in the core, so the edges leave out any 4f levels.", "By our own rule, a cell is partly crystallised if its cations' strongest Bragg peak is over half a perfect crystal's. Glassy ones have 0.15 to 0.4 of it, and some lie between.", "The hybrid's gaps of these glasses can miss those of real films by about 2 eV either way. Silica's is 9.9 eV against a measured 8.9 (Afanas'ev and Stesmans, 2000), and MgO's barriers on GaN are 2.3 eV for holes and 0.1 for electrons, against a measured 1.2 and 2.8 (Supardan and colleagues, 2019)."], "quench_ps": 13.8, "partly_crystallised": false, "density_g_cm3": 8.606, "optical_permittivity_zz": 3.98, "gap_ev": {"r2scan": 4.161, "hse06": 5.205, "dielectric_dependent_pbe0": 5.972, "dielectric_dependent_pbe0_with_vibrations": 5.653}, "cations": {"Dy": {"anions_around": 7.25, "median_bond_angstrom": 2.352}, "Hf": {"anions_around": 6.161, "median_bond_angstrom": 2.093}}, "largest_force_left_ev_angstrom": 0.046, "structure_from_learned_potential": {"lattice_angstrom": [[11.178, 0.0, 0.0], [0.0, 11.178, 0.0], [0.0, 0.0, 11.178]], "sites_fractional": [["Dy", 0.6945, 0.1965, 0.5304], ["Hf", 0.3833, 0.5843, 0.4897], ["O", 0.4197, 0.9209, 0.2984], ["O", 0.0334, 0.5506, 0.8947], ["O", 0.6332, 0.2694, 0.3559], ["O", 0.7918, 0.5872, 0.8248], ["O", 0.7216, 0.1501, 0.7489], ["Hf", 0.3086, 0.8572, 0.1456], ["O", 0.53, 0.4928, 0.418], ["O", 0.5297, 0.6011, 0.9234], ["Dy", 0.7488, 0.3589, 0.2353], ["O", 0.1003, 0.2258, 0.4013], ["Hf", 0.1817, 0.5045, 0.2608], ["O", 0.773, 0.371, 0.8658], ["Hf", 0.1056, 0.854, 0.6975], ["Hf", 0.9676, 0.1637, 0.0507], ["Hf", 0.3169, 0.8593, 0.4399], ["O", 0.7456, 0.3712, 0.6139], ["O", 0.8726, 0.2157, 0.2028], ["O", 0.1633, 0.348, 0.1956], ["Hf", 0.4993, 0.4326, 0.9771], ["O", 0.2479, 0.6172, 0.8197], ["Hf", 0.134, 0.1845, 0.8054], ["O", 0.8839, 0.1059, 0.5328], ["O", 0.2647, 0.8766, 0.7721], ["Hf", 0.6171, 0.9723, 0.754], ["O", 0.0257, 0.7848, 0.848], ["O", 0.4057, 0.2357, 0.2451], ["O", 0.1997, 0.9142, 0.292], ["O", 0.3104, 0.7866, 0.9703], ["O", 0.3081, 0.0217, 0.495], ["Dy", 0.4108, 0.7177, 0.7675], ["O", 0.3043, 0.1217, 0.8044], ["Hf", 0.578, 0.7476, 0.0251], ["O", 0.8587, 0.308, 0.4141], ["Hf", 0.6478, 0.6201, 0.479], ["Hf", 0.67, 0.2177, 0.9097], ["O", 0.1429, 0.1967, 0.9904], ["O", 0.9047, 0.8691, 0.6387], ["O", 0.7012, 0.9977, 0.5965], ["O", 0.071, 0.028, 0.7107], ["Hf", 0.8777, 0.4844, 0.9568], ["Hf", 0.3612, 0.1371, 0.617], ["O", 0.9557, 0.1617, 0.847], ["O", 0.9721, 0.3498, 0.0225], ["O", 0.3288, 0.0083, 0.0611], ["Hf", 0.4636, 0.3147, 0.3851], ["O", 0.1415, 0.8462, 0.5155], ["O", 0.3096, 0.4476, 0.3749], ["O", 0.0253, 0.4068, 0.6137], ["O", 0.6256, 0.3425, 0.0641], ["O", 0.6602, 0.793, 0.7081], ["Hf", 0.1612, 0.3816, 0.0127], ["O", 0.1656, 0.5623, 0.0903], ["Hf", 0.8172, 0.7624, 0.7748], ["Hf", 0.8262, 0.6676, 0.2435], ["O", 0.6743, 0.9794, 0.3639], ["O", 0.0636, 0.5007, 0.4005], ["O", 0.8634, 0.8247, 0.1621], ["Hf", 0.1775, 0.3487, 0.5055], ["O", 0.2573, 0.4968, 0.5969], ["O", 0.7486, 0.7677, 0.9541], ["Hf", 0.6756, 0.4792, 0.7359], ["O", 0.6586, 0.6894, 0.1895], ["O", 0.1317, 0.7983, 0.1099], ["O", 0.2511, 0.6705, 0.3733], ["O", 0.3381, 0.3948, 0.0121], ["O", 0.9863, 0.7284, 0.3273], ["Hf", 0.8861, 0.0561, 0.7128], ["Hf", 0.3742, 0.9806, 0.8905], ["Hf", 0.0902, 0.686, 0.4602], ["O", 0.452, 0.7502, 0.1543], ["O", 0.4585, 0.9946, 0.6861], ["O", 0.78, 0.1202, 0.0104], ["O", 0.1991, 0.2342, 0.6409], ["O", 0.8395, 0.5303, 0.1264], ["O", 0.343, 0.736, 0.5832], ["O", 0.5496, 0.3644, 0.8241], ["O", 0.7794, 0.5293, 0.3701], ["O", 0.3155, 0.2404, 0.459], ["O", 0.7825, 0.5921, 0.5984], ["Hf", 0.0258, 0.9083, 0.2095], ["Hf", 0.7919, 0.9316, 0.0269], ["Dy", 0.2535, 0.134, 0.2899], ["Hf", 0.1491, 0.7006, 0.9575], ["O", 0.5037, 0.73, 0.4218], ["O", 0.801, 0.9438, 0.8357], ["O", 0.1562, 0.3649, 0.8273], ["O", 0.0648, 0.0942, 0.2093], ["O", 0.6313, 0.9098, 0.1117], ["O", 0.0506, 0.6575, 0.6337], ["Hf", 0.1271, 0.5172, 0.7319], ["Hf", 0.9499, 0.1558, 0.3557], ["O", 0.515, 0.855, 0.8805], ["O", 0.5368, 0.5753, 0.6357], ["Hf", 0.8027, 0.9199, 0.4709], ["O", 0.5443, 0.0857, 0.8946], ["Hf", 0.8794, 0.4494, 0.5165], ["Hf", 0.584, 0.8454, 0.2838], ["O", 0.9667, 0.9801, 0.0454], ["O", 0.5062, 0.2295, 0.5611], ["O", 0.9314, 0.9715, 0.3559], ["O", 0.7415, 0.7603, 0.3994]]}, "structure_after_r2scan": {"lattice_angstrom": [[11.256, -0.273, -0.228], [-0.273, 11.309, 0.184], [-0.228, 0.184, 11.036]], "sites_fractional": [["Dy", 0.6929, 0.1824, 0.518], ["Hf", 0.3953, 0.5937, 0.4854], ["O", 0.4246, 0.9104, 0.3159], ["O", 0.0199, 0.5573, 0.8828], ["O", 0.629, 0.2705, 0.3489], ["O", 0.77, 0.5829, 0.8321], ["O", 0.7188, 0.1432, 0.7441], ["Hf", 0.3088, 0.8631, 0.1551], ["O", 0.5326, 0.4946, 0.3957], ["O", 0.5125, 0.6014, 0.9328], ["Dy", 0.7528, 0.3546, 0.231], ["O", 0.096, 0.2318, 0.4127], ["Hf", 0.1834, 0.5136, 0.2622], ["O", 0.7804, 0.3614, 0.8507], ["Hf", 0.0934, 0.8562, 0.6967], ["Hf", 0.9655, 0.1678, 0.051], ["Hf", 0.3113, 0.8783, 0.4524], ["O", 0.7431, 0.3574, 0.6015], ["O", 0.8695, 0.2132, 0.2003], ["O", 0.17, 0.3529, 0.2065], ["Hf", 0.5051, 0.4278, 0.9698], ["O", 0.2413, 0.6201, 0.8313], ["Hf", 0.138, 0.1858, 0.8104], ["O", 0.8829, 0.1, 0.5322], ["O", 0.2606, 0.8697, 0.7636], ["Hf", 0.6107, 0.9678, 0.7478], ["O", 0.0215, 0.7881, 0.8529], ["O", 0.3974, 0.2449, 0.2482], ["O", 0.2039, 0.9305, 0.2919], ["O", 0.3024, 0.7989, 0.9755], ["O", 0.2925, 0.0428, 0.4899], ["Dy", 0.3985, 0.7206, 0.7715], ["O", 0.3015, 0.1137, 0.8062], ["Hf", 0.574, 0.7439, 0.0303], ["O", 0.8577, 0.2994, 0.4111], ["Hf", 0.6582, 0.6085, 0.4651], ["Hf", 0.6693, 0.213, 0.9007], ["O", 0.1449, 0.1969, 0.9982], ["O", 0.8982, 0.8655, 0.6451], ["O", 0.7034, 0.9881, 0.5968], ["O", 0.0676, 0.0287, 0.7157], ["Hf", 0.8771, 0.4783, 0.9526], ["Hf", 0.3598, 0.1456, 0.6198], ["O", 0.959, 0.1638, 0.8441], ["O", 0.9784, 0.3513, 0.0237], ["O", 0.3393, 0.0089, 0.0632], ["Hf", 0.4672, 0.3214, 0.3862], ["O", 0.1415, 0.8435, 0.5167], ["O", 0.311, 0.46, 0.379], ["O", 0.0263, 0.4059, 0.6133], ["O", 0.6376, 0.3415, 0.0537], ["O", 0.6489, 0.7876, 0.7139], ["Hf", 0.1721, 0.3765, 0.0207], ["O", 0.1691, 0.5589, 0.0839], ["Hf", 0.8034, 0.7594, 0.7851], ["Hf", 0.8294, 0.666, 0.2371], ["O", 0.68, 0.9793, 0.3641], ["O", 0.0662, 0.4993, 0.397], ["O", 0.8644, 0.8276, 0.1652], ["Hf", 0.1799, 0.3601, 0.5103], ["O", 0.2509, 0.5178, 0.5965], ["O", 0.7429, 0.766, 0.9612], ["Hf", 0.679, 0.4659, 0.7212], ["O", 0.6566, 0.6822, 0.1933], ["O", 0.1288, 0.7984, 0.1171], ["O", 0.2534, 0.6803, 0.3693], ["O", 0.3467, 0.3848, 0.0092], ["O", 0.9907, 0.7233, 0.3284], ["Hf", 0.8836, 0.0546, 0.7159], ["Hf", 0.3738, 0.975, 0.8935], ["Hf", 0.0985, 0.679, 0.4626], ["O", 0.4523, 0.7615, 0.1572], ["O", 0.4536, 0.9956, 0.6733], ["O", 0.7812, 0.1186, 0.0036], ["O", 0.2075, 0.2475, 0.6512], ["O", 0.8454, 0.5339, 0.12], ["O", 0.3624, 0.7453, 0.5762], ["O", 0.5492, 0.3612, 0.8169], ["O", 0.7869, 0.5237, 0.3633], ["O", 0.3161, 0.2604, 0.4684], ["O", 0.7875, 0.5758, 0.5971], ["Hf", 0.0286, 0.9119, 0.2129], ["Hf", 0.7909, 0.9323, 0.0277], ["Dy", 0.2414, 0.1503, 0.3026], ["Hf", 0.1448, 0.7044, 0.9619], ["O", 0.5235, 0.7182, 0.4192], ["O", 0.7961, 0.9411, 0.8368], ["O", 0.1512, 0.3681, 0.8338], ["O", 0.0598, 0.1015, 0.2148], ["O", 0.6368, 0.9065, 0.1133], ["O", 0.0494, 0.6605, 0.6354], ["Hf", 0.1218, 0.52, 0.7358], ["Hf", 0.949, 0.1537, 0.3573], ["O", 0.5094, 0.8525, 0.8807], ["O", 0.5431, 0.5573, 0.6179], ["Hf", 0.8076, 0.9158, 0.4736], ["O", 0.5428, 0.0796, 0.8876], ["Hf", 0.8785, 0.4389, 0.5129], ["Hf", 0.5856, 0.8421, 0.2873], ["O", 0.9669, 0.9851, 0.0472], ["O", 0.5116, 0.2244, 0.5581], ["O", 0.9384, 0.9681, 0.3612], ["O", 0.7524, 0.7583, 0.3973]]}, "run_times": ["r²SCAN and HSE06 on the channel's crystal in our DFT code (8 atoms): 8 s on 16 vCPUs (Intel Xeon).", "melt, quench and vibrations of the glass with PET-MAD, 6 runs (103 atoms): 875 to 1,876 s each on 4 vCPUs (AMD EPYC, Intel Xeon).", "r²SCAN relaxation of the glass in our DFT code, 6 runs (103 atoms): 170 to 494 s each on 16 vCPUs (AMD EPYC, Intel Xeon).", "levels of the glass in our DFT code, once with HSE06 and twice with dielectric-dependent PBE0, 6 runs (103 atoms): 437 to 1,045 s each on 16 vCPUs (AMD EPYC, Intel Xeon).", "melt and quench of the insulator on the channel with PET-MAD, 10 runs (283 atoms): 906 to 2,776 s each on 16 vCPUs (AMD EPYC, Intel Xeon).", "r²SCAN relaxation of the stack in our DFT code, 10 runs (379 atoms): 238 to 1,894 s each on 16 vCPUs (AMD EPYC, Intel Xeon)."]}